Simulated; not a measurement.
{"formula": "NbP2O7", "space_group": "P2_1", "property": "relaxed structure and formation energy", "method": {"name": "r²SCAN", "program": "dft", "known_error": "On oxides and halides in our tests, it missed measured formation enthalpies by 0.07 eV per atom and volumes by 1% on average. Its competing phases and elements may have used one too. Put on one zero, their energies agreed within 0.13 meV per atom in nine of ten, but about one magnetic run in fifty ended in another state."}, "notes": ["A learned potential took the relaxation's first steps, and DFT finished it. No distortion of lower symmetry was looked for, except any that an order of spins or orbitals brings, so the crystal may be unstable against one.", "The hull is built from a list of measured and predicted phases of these elements, in the same method. Most of those were relaxed by a learned potential and then loosely by DFT, which in a few left the potential's cell as it was.", "In our tests the cohesive energies of 22 transition metals missed by 0.4 eV per atom on average, and a compound carries its elements' errors in proportion.", "A label such as P1 counts that element's sites, in the structure's order.", "The formation energy is relative to bcc Nb, black P (measured enthalpies usually start from red P or else from white P, which lies higher) and O₂ molecules.", "r²SCAN can choose the wrong magnetic order, or give one to a crystal that really has none."], "caution": "Some of these results are doubtful; see the notes after them.", "values": {"formation_energy_eV_per_atom": -2.486, "energy_above_hull_meV_per_atom": 16, "cohesive_energy_eV_per_atom": 5.8, "band_gap_eV": 0.53, "gap_is_direct": true, "least_direct_gap_eV": 0.53, "density_g_per_cm3": 3.14, "volume_Å3_per_atom": 14.11, "magnetic_order": "ferromagnetic", "kind_of_order_is_decided_in_this_method": false, "net_moment_μB_per_formula_unit": 1.0, "dimensions_of_bonding": 3, "is_polar": true, "nearest_neighbours_Å": {"P–O": 1.5, "Nb–O": 2.0}, "neighbours": {"Nb": "6 O at 2.00 to 2.08 Å [NbO₆ octahedron, angles 86 to 97°]", "P1 and P2": "4 O at 1.50 to 1.60 Å", "O1, O2, O3, O4, O6 and O7": "1 P at 1.50 to 1.53 Å and 1 Nb at 2.00 to 2.08 Å (P–O–Nb 133 to 153°)", "O5": "2 P at 1.60 Å (129° apart)"}, "lowest_mixture_of_other_formulas": [{"formula": "Nb2(PO4)3", "space_group": "R-3c", "share_of_atoms": 0.85, "formation_energy_eV_per_atom": -2.595, "structure_is_from": "the Materials Project"}, {"formula": "P2O5", "space_group": "Pnma", "share_of_atoms": 0.14, "formation_energy_eV_per_atom": -2.118, "structure_is_from": "the Materials Project"}, {"formula": "P", "share_of_atoms": 0.01}], "energy_above_that_mixture_meV_per_atom": 16}, "measured": ["Measured on NbP2O7 (Pa-3): volume 13.20 Å³/atom (diffraction)."], "structure": {"cell": {"a": 5.024, "b": 8.352, "c": 7.019, "beta": 106.59}, "sites": [["Nb", "2a", 0.2066, 0, 0.2244], ["P", "2a", 0.2398, 0.7291, 0.6016], ["P", "2a", 0.3948, 0.3168, 0.014], ["O", "2a", 0.0034, 0.1695, 0.3268], ["O", "2a", 0.1682, 0.4415, 0.9747], ["O", "2a", 0.1368, 0.8268, 0.415], ["O", "2a", 0.2848, 0.1478, 0.011], ["O", "2a", 0.4115, 0.8525, 0.7662], ["O", "2a", 0.4204, 0.8346, 0.1242], ["O", "2a", 0.4284, 0.5913, 0.5847]], "relaxed_in": "r²SCAN", "before_relaxation": {"source": "a guess, made by putting other elements into another crystal's structure, and relaxing or resizing it with learned potentials", "space_group": "P2_1", "cell": {"a": 5, "b": 8.257, "c": 7.138, "beta": 106.32}, "sites": [["Nb", "2a", 0.2112, 0, 0.2297], ["P", "2a", 0.2436, 0.7414, 0.6151], ["P", "2a", 0.3922, 0.3146, 0.0066], ["O", "2a", 0.0049, 0.1827, 0.3222], ["O", "2a", 0.1549, 0.4358, 0.9584], ["O", "2a", 0.1545, 0.8459, 0.4343], ["O", "2a", 0.2888, 0.1433, 0.0186], ["O", "2a", 0.4189, 0.8625, 0.7798], ["O", "2a", 0.4286, 0.8269, 0.1329], ["O", "2a", 0.4345, 0.6027, 0.5954]]}}, "notes_on_the_results": {"notes": ["Through its 6 O, Nb shares corners with 6 P. Through its 4 O, each P shares corners with 3 Nb and 1 P (P–O–P 129°).", "Another structure of this formula, one from the Materials Project in space group Pa-3, lies 16 meV per atom above the crystal.", "The magnetic order is undecided, since the lowest states are too close to rank with confidence.", "The gap depends on the order: in r²SCAN and on the same k-points, another state, with opposed spins and no net moment, has a gap that is 0.11 eV wider.", "The band gap is direct, at Γ. Both edges of the gap belong to the majority spin.", "Without a U, the gap in r²SCAN of a compound with moments on an open d shell can be several times too narrow."]}, "run_times": {"relaxation_and_ground_state": ["The learned potential PET-MAD, first guess at the structure, which DFT may not use (20 atoms): 12 s on 4 vCPUs (Intel Xeon).", "r²SCAN single point, 3 runs (20 atoms): from 13 s (40 k-points, light settings) to 37 s (36 k-points, spin-polarised) on 4 vCPUs (AMD EPYC), summing to 72 s.", "r²SCAN single point, 18 runs (spin-polarised): from 10 s (20 atoms, 40 k-points, light settings) to 50 s (20 atoms, 144 k-points) on 16 vCPUs (AMD EPYC), summing to 6.2 min.", "r²SCAN relaxation (20 atoms, 72 k-points, spin-polarised, 11 steps): 41 s on 16 vCPUs (AMD EPYC).", "r²SCAN single point with band energies, 2 runs (20 atoms, 144 k-points, spin-polarised): 33 s (bands at 5 k-points) and 56 s (bands at 126 k-points) on 16 vCPUs (AMD EPYC).", "Together these used 2.3 vCPU-hours."]}}